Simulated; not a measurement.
{"formula": "Sc3ZrAs4", "space_group": "Cmmm", "property": "Bader charges", "method": {"name": "r²SCAN, with Bader's analysis of the density", "program": "our DFT code", "known_error": "In our tests on over 100 crystals, our DFT code's and VASP's mean charges of an element differed by 0.01 e in the median, and by about 0.3 e at most, in perchlorates, where our DFT code's match a calculation with all the electrons."}, "notes": ["A Bader charge is not an oxidation state: in a salt it's usually smaller, and in an alloy it also counts how the atoms share the space.", "Our own script averages the atoms' charges, and gives any maximum of the density on a bond between two like atoms of a non-metal or metalloid to those atoms.", "Electrons between the atoms, as in an electride, count as an atom's unless the density has a maximum there."], "values": {"mean_charges_e": {"Sc": 1.66, "Zr": 1.77, "As": -1.69}, "mean_basin_volumes_Å3": {"Sc": 11.0, "Zr": 14.3, "As": 28.9}}, "structure": {"cell": {"a": 7.738, "b": 10.919, "c": 3.862}, "sites": [["Sc", "2a", 0, 0, 0], ["Sc", "4f", 0.25, 0.25, 0.5], ["Zr", "2b", 0.5, 0, 0], ["As", "4h", 0.2492, 0, 0.5], ["As", "4i", 0, 0.2498, 0]], "relaxed_in": "r²SCAN", "starting_structure": "a calculated one from the Alexandria database"}, "ground_state": {"method": "r²SCAN", "program": "our DFT code", "energy_above_hull_meV_per_atom": 1, "magnetic_order": "none"}, "run_times": {"this_property": ["Our DFT code, r²SCAN single point with Bader charges (8 atoms, 600 k-points): 27 s on 4 vCPUs (AMD EPYC)."]}}